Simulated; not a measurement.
{"reaction": "PdCp2 + H2O → PdCp(OH) + CpH", "what": "Exchange of Cp in bis(cyclopentadienyl)palladium with H2O, in the gas", "ligands": {"Cp": "cyclopentadienyl", "OH": "hydroxo"}, "about": "Each species is calculated as one uncharged molecule in vacuum, in its lowest form found, whatever its form in a real solid, liquid or vapour. Molecules are chosen to fill series, and some have never been made.", "series": ["Exchange of Cp in MCp2 with H2O, in the gas", "Exchange of X in PdX2 with H2O, in the gas"], "method": {"program": "The DFT code, in Gaussian basis sets, with all electrons and scalar relativity (X2C).", "structures": "Shapes, conformers and spins were searched with the learned potential OrbMol-v2. The lowest few of each spin were then relaxed in PBE0-D3(BJ), which also gave the harmonic vibrations. That used x2c-TZVPPall on C and H, and the energies' basis on other atoms.", "energies": "Single points on those structures, each with a search for lower electronic states, in x2c-TZVPPall (quadruple zeta from K on) with added diffuse functions, and with no counterpoise correction. Open shells are unrestricted, and so is a singlet where that lowers it. Each species has the spin that is lowest in ωB97M-V, which is the main method. ωB97M(2) is a double hybrid. Its second-order term can fail badly for a partly filled d shell, above all in the first row.", "CCSD(T)": "On restricted Hartree–Fock orbitals, in x2c-TZVPPall, plus MP2's change on going to x2c-QZVPPall with added diffuse functions. Hf to Hg instead have cc-pwCVTZ-PP and cc-pwCVQZ-PP, with core potentials. The valence is correlated, with any shells just under it, and the rest is frozen. It isn't extrapolated to a complete basis.", "thermal_terms": "An ideal gas at 1 bar, of rigid rotors with PBE0-D3(BJ)'s unscaled harmonic vibrations. The entropy of modes under about 100 cm⁻¹ is damped by Grimme's formula. Only one conformer counts, so entropies and free energies of floppy molecules are rough. All the methods share these terms, and the spin–orbit shift.", "charges_and_bond_orders": "Intrinsic charges and spin populations come from the DFT code's own form of intrinsic atomic orbitals, and bond orders are Wiberg–Mayer indices in similar orbitals.", "spin_orbit_coupling": "Its shift is that of self-consistent two-component PBE0, in a triple-zeta basis with spin–orbit core potentials on heavy atoms. A light degenerate radical has its first-order lowering instead, and a free F, Cl or Br atom has its hydride's shift plus that lowering (an atom's from the DFT code's built-in PBE atom)."}, "check_against_measurements": "This reaction counts as unchecked, as the check had too few cases like it. On 30 measured exchange enthalpies (nearly all the mean, per ligand, of replacing all of a centre's halides, methyls or hydrides with HF or water), ωB97M-V is off by a mean of 5 kJ/mol (11%), and passes the marks that were set beforehand.", "check_of_the_search": "Of 139 random reactions that were searched again, with 2.5 times the effort and other random starts, 0 of 263 species and 2 of 32 saddles came out over 4 kJ/mol lower. The largest fall in a barrier was 41 kJ/mol (13%). The reaction enthalpies moved by a mean of 0.1 kJ/mol (0.04%). That leaves out 1 whose repeat hadn't ended.", "doubts": ["Some of these results are doubtful; see the notes after them."], "products_less_reactants": {"enthalpy_at_298_K_kJ_per_mol": {"ωB97M-V": 130.4, "PBE0-D3(BJ)": 127.8, "r²SCAN-D4": 119.7, "ωB97M(2)": 140.3, "CCSD(T)": 138.0}, "agreement": "The 5 values agree on its sign. They span 21 kJ/mol, or 16% of ωB97M-V's.", "its_parts_kJ_per_mol": {"ωB97M-V electronic energy": 131.0, "spin–orbit shift": -0.4, "PBE0-D3(BJ) zero-point energy": 4.8, "heating to 298 K": -5.0}, "PBE0-D3(BJ)_entropy_at_298_K_J_per_mol_K": 36, "ωB97M-V_Gibbs_energy_at_1_bar_kJ_per_mol": {"298 K": 120, "500 K": 111, "700 K": 103}, "D3(BJ)_dispersion's_part_of_PBE0's_value_kJ_per_mol": 10.1}, "barrier": {"path": "One step, in the reactant's spin, in which one molecule of the co-reactant binds to the centre, and passes a hydrogen to the leaving ligand's donor atom. No other mechanism was searched, and one may be faster. Any complex of the two reactants isn't calculated here. Where a Lewis acid meets a base such as NH3 or H2O, the barrier from their complex can be higher by 100 kJ/mol or more.", "search": "It's the lowest found in 24 tries with the learned potential OrbMol-v2, refined in PBE0-D3(BJ). Only the potential's own saddle, which lies close by, was followed downhill to both sides.", "check_against_measurements": "This kind of step is unchecked, as the check had no such case. A check on 9 measured activation energies (of β-hydride elimination from alkyls of B, Al and Ga, and of the decay of SiH4, Si2H6 and GeH4) missed its marks, as only 5 gave a saddle in PBE0. With ωB97M-V added for such saddles, 9 of the same cases give one, and ωB97M-V is off by a mean of 10 kJ/mol (6.3%), and most on Si2H6, whose saddle lies under its products. Its changes between like molecules are 83% off, and too few are clear for a verdict.", "notes": ["In enthalpy the saddle lies below the separate products, so parting those takes more than this barrier."], "from_the_separate_reactants_to_the_saddle_without_tunnelling": {"enthalpy_at_298_K_kJ_per_mol": {"ωB97M-V": 121.9, "PBE0-D3(BJ)": 109.0, "r²SCAN-D4": 91.6, "ωB97M(2)": 127.3, "CCSD(T)": 127.9}, "agreement": "The 5 values agree on its sign. They span 36 kJ/mol, or 30% of ωB97M-V's.", "its_parts_kJ_per_mol": {"ωB97M-V electronic energy": 129.9, "spin–orbit shift": 0.0, "PBE0-D3(BJ) zero-point energy": -2.9, "heating to 298 K": -5.2}, "PBE0-D3(BJ)_entropy_at_298_K_J_per_mol_K": -134, "ωB97M-V_Gibbs_energy_at_1_bar_kJ_per_mol": {"298 K": 162, "500 K": 190, "700 K": 219}, "D3(BJ)_dispersion's_part_of_PBE0's_value_kJ_per_mol": -10.5}, "saddle_in_PBE0-D3(BJ)": {"imaginary_wavenumber_cm⁻¹": 762, "breaking": [{"bond": "O–H", "length_Å": 1.405, "order": 0.28}, {"bond": "Pd–C", "length_Å": 3.213, "order": 0.02}], "forming": [{"bond": "C–H", "length_Å": 1.252, "order": 0.54}, {"bond": "Pd–O", "length_Å": 2.088, "order": 0.41}], "moving_hydrogen's_intrinsic_charge_e": 0.29, "centre's_intrinsic_charge_e": 0.86, "atoms_Å": "Pd 0.000 0.000 0.000; C 1.322 -0.411 -1.865; C 2.243 -0.236 -0.795; C 2.007 -1.253 0.146; C 0.954 -2.082 -0.349; C 0.548 -1.571 -1.598; H 1.244 0.215 -2.740; H 2.957 0.567 -0.702; H 2.525 -1.386 1.084; H 0.554 -2.954 0.143; H -0.219 -1.981 -2.237; C -2.653 1.342 1.217; C -2.713 0.288 2.217; C -2.470 -0.913 1.621; C -2.349 -0.703 0.199; C -2.517 0.648 -0.056; H -3.250 2.245 1.297; H -2.823 0.457 3.280; H -2.363 -1.867 2.117; H -2.287 -1.485 -0.544; H -2.574 1.114 -1.030; O -0.091 1.791 1.069; H -1.466 1.718 1.343; H 0.538 1.853 1.790"}}, "rates": {"method": "Transition-state theory for this one path, with no tunnelling or recrossing, for a free precursor molecule in 100 Pa of the co-reactant. It's capped where the step or its reverse would outrun the collisions of hard spheres 5 Å across. Where the two bind by over about 90 kJ/mol, most of the precursor can be held as their complex, and reacts more slowly than this. It's the forward rate alone, in the high-pressure limit, so a small molecule at a reactor's pressure can be far slower, and a surface far faster. The rates aren't checked against measurements, and an error of 10 kJ/mol changes one 8-fold at 300 °C. The methods share their entropies, whose error can be tenfold too, and isn't in the spread.", "200 °C": {"log10_of_the_rate_per_s": {"ωB97M-V": -10.6, "PBE0-D3(BJ)": -9.2, "r²SCAN-D4": -7.2, "ωB97M(2)": -11.2, "CCSD(T)": -11.2}, "spread_across_methods_in_powers_of_ten": 4.0, "in_ωB97M-V": {"set_by": "the saddle", "ΔH_kJ_per_mol": 122, "log10_of_the_prefactor_of_exp(−ΔH/RT)_per_s": 2.9}}, "300 °C": {"log10_of_the_rate_per_s": {"ωB97M-V": -8.2, "PBE0-D3(BJ)": -7.0, "r²SCAN-D4": -5.4, "ωB97M(2)": -8.7, "CCSD(T)": -8.7}, "spread_across_methods_in_powers_of_ten": 3.3, "in_ωB97M-V": {"set_by": "the saddle", "ΔH_kJ_per_mol": 122, "log10_of_the_prefactor_of_exp(−ΔH/RT)_per_s": 2.9}}, "400 °C": {"log10_of_the_rate_per_s": {"ωB97M-V": -6.5, "PBE0-D3(BJ)": -5.5, "r²SCAN-D4": -4.2, "ωB97M(2)": -6.9, "CCSD(T)": -7.0}, "spread_across_methods_in_powers_of_ten": 2.8, "in_ωB97M-V": {"set_by": "the saddle", "ΔH_kJ_per_mol": 123, "log10_of_the_prefactor_of_exp(−ΔH/RT)_per_s": 3.0}}}, "species": [{"species": "PdCp2", "name": "bis(cyclopentadienyl)palladium", "formula": "C10H10Pd", "spin": "triplet", "⟨S²⟩_in_ωB97M-V": 2.008, "spins_tried": ["singlet", "triplet"], "electronic_energies_of_other_low_spins_over_this_one_kJ_per_mol": {"singlet": {"ωB97M-V": 7.7, "PBE0-D3(BJ)": 6.9, "r²SCAN-D4": 8.4, "ωB97M(2)": -7.7}}, "starts_relaxed": {"by the learned potential": 66, "by DFT, until clearly higher": 2}, "in_PBE0-D3(BJ)": {"bonds_to_the_centre": [{"ligand": "Cp", "count": 2, "binds": "by 5 of its 5 possible donor atoms", "distances_Å": {"Pd–C": [2.363, 2.363, 2.363, 2.363, 2.364]}, "sum_of_those_bonds'_orders": 0.91, "ligand's_intrinsic_charge_e": -0.42}], "angles_degrees": {"Cp–Pd–Cp": [180]}, "centre's_charge_e": {"intrinsic": 0.84, "Bader": 0.51}, "centre's_intrinsic_spin_population": 0.94, "dipole_moment_D": 0.0, "highest_filled_level_eV": -4.7, "orbital_gap_eV": 2.85, "zero_point_energy_kJ_per_mol": 434.3, "entropy_at_298_K_J_per_mol_K": 422, "strongest_harmonic_infrared_bands_[cm⁻¹,km/mol]": [[285, 27], [771, 212], [1030, 62], [3260, 10], [3273, 6]], "atoms_Å": "Pd 0.000 0.000 0.000; C 1.627 0.037 -1.713; C 2.202 0.643 -0.569; C 2.296 -0.341 0.447; C 1.778 -1.554 -0.070; C 1.365 -1.321 -1.405; H 1.429 0.523 -2.656; H 2.519 1.671 -0.487; H 2.698 -0.193 1.438; H 1.715 -2.493 0.459; H 0.935 -2.051 -2.072; C -1.507 1.657 0.757; C -1.413 0.672 1.771; C -1.929 -0.542 1.252; C -2.341 -0.307 -0.083; C -2.080 1.051 -0.390; H -1.203 2.688 0.844; H -1.024 0.821 2.766; H -2.001 -1.479 1.783; H -2.784 -1.033 -0.747; H -2.286 1.541 -1.329"}}, {"species": "H2O", "name": "water", "formula": "H2O", "smiles": "O", "spin": "singlet"}, {"species": "PdCp(OH)", "name": "(cyclopentadienyl)(hydroxo)palladium", "formula": "C5H6OPd", "spin": "triplet", "⟨S²⟩_in_ωB97M-V": 2.009, "spins_tried": ["singlet", "triplet"], "electronic_energies_of_other_low_spins_over_this_one_kJ_per_mol": {"singlet": {"ωB97M-V": 9.0, "PBE0-D3(BJ)": 15.6, "r²SCAN-D4": 17.6, "ωB97M(2)": -0.9}}, "starts_relaxed": {"by the learned potential": 66, "by DFT, until clearly higher": 3}, "in_PBE0-D3(BJ)": {"bonds_to_the_centre": [{"ligand": "Cp", "count": 1, "binds": "by 5 of its 5 possible donor atoms", "distances_Å": {"Pd–C": [2.257, 2.293, 2.294, 2.358, 2.359]}, "sum_of_those_bonds'_orders": 1.13, "ligand's_intrinsic_charge_e": -0.32}, {"ligand": "OH", "count": 1, "distances_Å": {"Pd–O": 1.931}, "bond_order": 0.7, "relaxed_force_constant_N_per_m": 283, "ligand's_intrinsic_charge_e": -0.5}], "angles_degrees": {"Cp–Pd–O": [157]}, "centre's_charge_e": {"intrinsic": 0.82, "Bader": 0.65}, "centre's_intrinsic_spin_population": 1.1, "dipole_moment_D": 2.95, "highest_filled_level_eV": -5.92, "orbital_gap_eV": 3.18, "zero_point_energy_kJ_per_mol": 252.0, "entropy_at_298_K_J_per_mol_K": 373, "strongest_harmonic_infrared_bands_[cm⁻¹,km/mol]": [[337, 49], [585, 168], [694, 96], [784, 63], [3912, 91]], "atoms_Å": "Pd 0.000 0.000 0.000; C 0.038 -0.875 2.190; C 0.844 -1.667 1.331; C 0.004 -2.231 0.338; C -1.319 -1.783 0.579; C -1.298 -0.947 1.726; H 0.386 -0.303 3.036; H 1.908 -1.818 1.422; H 0.315 -2.898 -0.451; H -2.191 -2.038 -0.004; H -2.148 -0.440 2.154; O 0.094 1.843 -0.569; H -0.157 2.535 0.042"}}, {"species": "CpH", "name": "cyclopentadiene", "formula": "C5H6", "smiles": "C1=CCC=C1", "spin": "singlet"}], "notes_on_the_results": {"doubts": ["The methods disagree on the spin of PdCp2: the singlet is lower in ωB97M(2). Every value is for the triplet.", "In ωB97M-V the singlet of PdCp(OH) is only 9 kJ/mol higher, which is too little to be sure of its spin."]}, "run_times": ["search over shapes, conformers and spins, with the learned potential OrbMol-v2, 4 runs (3 to 21 atoms): 13 to 447 s each on 4 vCPUs (AMD EPYC, Intel Xeon).", "PBE0-D3(BJ) relaxations and vibrations, in the DFT code, 2 runs (13 to 21 atoms): 445 to 803 s each on 8 vCPUs (AMD EPYC).", "single points in four functionals, with PBE0's charges and bond orders, in the DFT code, 4 runs (13 to 21 atoms): 125 to 1,012 s each on 8 vCPUs (AMD EPYC).", "PBE0-D3(BJ) relaxations and vibrations, in the DFT code, 2 runs (3 to 11 atoms): 7 to 23 s each on 4 vCPUs (AMD EPYC).", "single points in four functionals, with PBE0's charges and bond orders, in the DFT code, 2 runs (3 to 11 atoms): 13 to 40 s each on 4 vCPUs (AMD EPYC).", "PBE0 single points without and with spin–orbit coupling, in the DFT code, 2 runs (21 to 24 atoms): 197 to 302 s each on 8 vCPUs (AMD EPYC).", "CCSD(T) in a triple-zeta basis, and MP2 in a quadruple-zeta one, in the DFT code, 2 runs (21 to 24 atoms): 152 to 160 s each on one H200.", "PBE0 single points without and with spin–orbit coupling, in the DFT code, 3 runs (3 to 13 atoms): 3 to 103 s each on 4 vCPUs (AMD EPYC).", "CCSD(T) in a triple-zeta basis, and MP2 in a quadruple-zeta one, in the DFT code (3 atoms): 3 s on 4 vCPUs (AMD EPYC).", "CCSD(T) in a triple-zeta basis, and MP2 in a quadruple-zeta one, in the DFT code (13 atoms): 1,635 s on 16 vCPUs (AMD EPYC).", "CCSD(T) in a triple-zeta basis, and MP2 in a quadruple-zeta one, in the DFT code (11 atoms): 24 s on 8 vCPUs (AMD EPYC).", "search for the saddle point, with the learned potential OrbMol-v2 (24 atoms): 576 s on 4 vCPUs (AMD EPYC).", "PBE0-D3(BJ) saddle search and vibrations, in the DFT code (24 atoms): 367 s on 16 vCPUs (AMD EPYC).", "single points in four functionals, with PBE0's charges and bond orders, in the DFT code (24 atoms): 264 s on 16 vCPUs (AMD EPYC)."]}